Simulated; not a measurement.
{"formula": "KScS2", "space_group": "R-3m", "property": "spin–orbit splittings at the band edges", "method": {"name": "r²SCAN with spin–orbit coupling", "program": "dft", "known_error": "In our tests on 11 semiconductors with no atom heavier than tellurium, r²SCAN's split-off energies were typically 5% under the measured ones (in Carrier and Wei, arXiv:cond-mat/0403409), while its gaps are usually too narrow, and its spin splittings have had only one test against measurement (Sakano et al., arXiv:1205.3005)."}, "notes": ["The bands, and so the gap, were made self-consistent with spin–orbit coupling, with no atom moved.", "The crystal has an inversion, which with time reversal keeps every level twofold, so no band's spins are split.", "Coordinates of k are in the reciprocal axes of the conventional cell.", "The remaining notes are on the crystal's structure and ground state.", "The gap in r²SCAN is typically 20 to 30% too narrow, by our tests."], "structure": {"cell": {"a": 3.827, "c": 21.758}, "sites": [["K", "3a", 0, 0, 0], ["Sc", "3b", 0, 0, 0.5], ["S", "6c", 0, 0, 0.231]], "relaxed_in": "r²SCAN", "starting_structure": "a measured one from the Crystallography Open Database"}, "values": {"r²SCAN_gap_without_the_coupling_eV": 2.13, "r²SCAN_gap_with_the_coupling_eV": 2.1, "valence_top_at": "Γ", "conduction_bottom_at": "zone-boundary point k = (0, 0.5, 1)", "valence_spin_splitting_meV": 0, "valence_spin_splitting_coefficient_α_eV_Å": 0, "conduction_spin_splitting_meV": 0, "conduction_spin_splitting_coefficient_α_eV_Å": 0}, "ground_state": {"method": "r²SCAN", "program": "dft", "energy_above_hull_meV_per_atom": 0, "magnetic_order": "none"}, "notes_on_the_results": {"notes": ["Without the coupling, neither edge is a threefold level that lies clear of the other bands, so no split-off energy is given."]}, "run_times": {"this_property": ["r²SCAN+SOC single point with band energies (4 atoms, 108 k-points, with a search for the band edges over many further k-points): 6 s on 16 vCPUs (AMD EPYC)."]}}